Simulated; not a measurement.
{"formula": "PdPt3Sb8", "space_group": "R-3", "property": "optical response and colour of a metal", "method": {"name": "r²SCAN", "program": "dft", "known_error": "In our tests on 21 metals, its reflectance near 633 nm missed the measured one by 4 percentage points in the median, but by 19 to 28 in copper, TiN and AuAl₂, and in an earlier test by 38 in VN."}, "notes": ["The spectrum is that of independent particles, without local fields or spin–orbit coupling. The free electrons' damping isn't calculated, but taken as 0.1 eV. The transitions between bands are smeared by 0.1 eV, and their lifetimes, which would smooth peaks and dips, are left out.", "A reflectance is a flat surface's at normal incidence, and the colour is that of its mirror reflection in daylight. They and ε are means over polarisations. The film is free-standing and has that mean ε, and the sunlight is AM1.5G. The sphere is far smaller than the wavelength, and a value for a range is a mean over photon energy.", "The lowest plasmon is taken as the first energy at which ε₁ rises through zero with an ε₂ under 2, or under 5 if that zero is sharp. The strongest peak of energy loss can lie far higher. Over 8 eV ε₁ often grazes zero, so the plasmon can be many eV wide, and another zero could have counted. Its energy hasn't been tested against measurement."], "structure": {"cell": {"a": 9.215, "c": 11.253}, "sites": [["Pd", "3a", 0, 0, 0], ["Pt", "9e", 0.5, 0, 0], ["Sb", "6c", 0, 0, 0.3753], ["Sb", "18f", 0.0003, 0.2506, 0.8754]], "relaxed_in": "r²SCAN", "starting_structure": "a guess, made by putting other elements into another crystal's structure, and relaxing or resizing it with learned potentials"}, "values": {"unscreened_plasma_energy_of_free_electrons_eV": 1.65, "polarisation_of_plasmon_and_onset": "none, as they are those of the mean ε", "lowest_plasmon_eV": 16.88, "interband_onset_eV": null, "reflectance_percent": {"450 nm": 60, "550 nm": 59, "633 nm": 58, "650 nm": 58}, "permittivity_at_633_nm": {"ε1": 18, "ε2": 35}, "interband_ε2": {"0.5 eV": 8.1, "0.75 eV": 18, "1 eV": 23, "1.25 eV": 19, "1.5 eV": 29, "2 eV": 35, "3 eV": 26, "5 eV": 7.8}, "colour_CIELAB": {"L*": 81, "a*": 0, "b*": -1, "C*": 1}, "sunlight_absorbed_by_an_opaque_piece_percent": 44, "daylight_through_a_10_nm_film_percent": 12, "width_of_hyperbolic_range_eV": 0.0, "absorption_of_a_small_sphere_in_water_um2_per_um3": {"400 to 700 nm": 7.9, "700 to 1350 nm": 2.2}, "mean_interband_ε2_from_800_to_2500_nm": 20}, "ground_state": {"method": "r²SCAN", "program": "dft", "energy_above_hull_meV_per_atom": 1, "magnetic_order": "none"}, "notes_on_the_results": {"notes": ["The free electrons' plasma energy is 1.65 eV (1.6 across c and 1.7 along c). The mean ε₁ first rises through zero at 0.25 eV, but with an ε₂ of 26 that is too damped to count as a plasmon. The lowest zero that is sharp, or has little loss, is the plasmon at 16.88 eV.", "Up to 8 eV, the mean ε₂ of the transitions between bands has a local peak of 36 at 2.1 eV. It is already over 1 at 0.3 eV, the lowest energy that is looked at, so no onset is given. A clear window, in which it stays under 1 just above the plasmon, is looked for only where the plasmon lies under 5 eV.", "The absorption of a small sphere of it in water has no strong, clear peak between 0.5 and 5 eV, but rises to 69 μm² per μm³ by 5 eV. The sphere's plasmon needs ε₁ near −3.5 and a small ε₂.", "From 2.61 eV to 2.70 eV, ε₁ is negative for one polarisation and positive for another. But to count as hyperbolic it has to be larger in size than ε₂ in both, and no such range is 0.05 eV wide. Within that stretch it comes nearest at 2.65 eV, where ε is 1.3 + 30i across c and −1.3 + 31i along c."]}, "run_times": {"this_property": ["r²SCAN single point with independent-particle optics (12 atoms, 250 k-points, 197 bands, k·p interpolation between the k-points): 44 s on 16 vCPUs (AMD EPYC)."]}}